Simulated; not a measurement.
{"guest": "Si", "face": "NiAl(110)", "about": "Si in place of Ni, from the face inwards. That bears on whether it gathers at the face of a growing film of NiAl, or is buried in it. The face was cut from the crystal with a = 2.88 Å, with Al and Ni outermost.", "method": "Plane-wave PAW DFT in VASP 6.6.1, with its usual datasets at 450 eV. rev-vdW-DF2 made the structures, from the proposals of the learned potential PET-MAD. RPBE, BEEF-vdW and r²SCAN+rVV10 are single points on those, with all lengths scaled to each one's own lattice. The face is an ideal one, in a small cell with no other defect, and energies are electronic unless they say otherwise. The slab is Al36Ni36, 10.3 Å thick with its lowest 24 atoms held, in a cell of 0.70 nm² by 23.7 Å. Its k-mesh is 3×3 for structures and 4×4 shifted for energies, which are extrapolated from a Gaussian smearing of 0.2 eV, and have a dipole correction. The slab's runs have no spin, and each state was tested for a magnet from one start in rev-vdW-DF2. Against rev-vdW-DF2's, lengths are +1.3% in RPBE, +0.7% in BEEF-vdW, -0.7% in r²SCAN+rVV10. The guest is counted from solid Si, and the atom that it replaces from ferromagnetic solid Ni, which needn't be in equilibrium with this compound.", "search": "One Ni atom was replaced in each of 3 of its planes. At each site, PET-MAD relaxed 32 starts up to 1.5 Å off the site, and DFT the lowest one or two that stayed within 2.4 Å of it and left the other atoms on theirs. Any structure in which whole planes of the film had slid was set aside, even if lower, since these values are for the unfaulted film. The guest may be lower between the atoms, on top of the face, or where a neighbour has filled the site, none of which is sought here, and nor is any barrier.", "known_errors": ["Our check against measurements, mostly quoted ones, had only lone atoms in pure metals, with no halogen and only two on a lattice site. It added the interstitials' zero-point energies. For the deepest H's energy against the enthalpy of solution in the bulk, in 14 cases (H), rev-vdW-DF2 was off by a mean 0.11 eV (24% of their mean size), and by 21% in the changes between them, which met our mark. The first figure is 42% in RPBE, 52% in BEEF-vdW and 23% in r²SCAN+rVV10. For the face's state against the deepest, beside the enthalpy of segregation, in 15 cases (C, S, Si and H), rev-vdW-DF2 was off by a mean 0.29 eV (23% of their mean size), and by 56% in the changes between them, which missed our mark. The first figure is 25% in RPBE, 25% in BEEF-vdW and 30% in r²SCAN+rVV10. Those on a lattice site were off by 0.70 eV (50%) and 0.75 eV (79%), against measurements that we had marked beforehand as weak.", "In random samples, the differences between a case's states and tops moved by a mean 0.01 eV (1% of their mean size) and at most 0.10 eV, in 174 cases, with two more k-points each way in rev-vdW-DF2. Lone atoms' formation energies then moved by a mean 0.01 eV (1% of their mean size) and at most 0.14 eV, in 171 cases. The Bader charges' grid wasn't tested.", "Our DFT code, a second code with its own datasets, differed on the energies between states and tops by a mean 0.02 eV (1% of their mean size) and at most 0.14 eV, in 122 cases, and in r²SCAN+rVV10 by a mean 0.02 eV (1% of their mean size) and at most 0.15 eV, in 122 cases. It didn't repeat the formation energies.", "On lattice sites, a larger slab moved those differences in rev-vdW-DF2 by a mean 0.11 eV (13% of their mean size) and at most 0.53 eV, in 18 cases, and the formation energies by a mean 0.09 eV (5% of their mean size) and at most 0.59 eV, in 20 cases.", "Between the atoms, a larger slab moved those differences in rev-vdW-DF2 by a mean 0.08 eV (4% of their mean size) and at most 0.37 eV, in 9 cases, and the formation energies by a mean 0.05 eV (4% of their mean size) and at most 0.20 eV, in 9 cases.", "With three times the starts, on the same potential, 1 of 119 states and 1 of 15 tops were new or over 0.05 eV lower."], "sites": [{"site_under_the_outermost_atoms_Å": 0.2, "the_guest_lies": "in the site", "formation_energy_eV": {"rev-vdW-DF2": 0.8, "RPBE": 0.81, "BEEF-vdW": 0.87, "r²SCAN+rVV10": 0.73, "range": "0.14 eV, 17% of their mean size", "signs": "agree"}, "energy_over_that_at_4.2_Å_eV": {"rev-vdW-DF2": -1.37, "RPBE": -1.25, "BEEF-vdW": -1.25, "r²SCAN+rVV10": -1.49, "range": "0.24 eV, 18% of their mean size", "signs": "agree"}, "in_rev-vdW-DF2": {"move_off_the_site_Å": 0.44, "height_over_the_clean_face's_outermost_atoms_Å": 0.24, "nearest_neighbours_Å": {"Al": [2.59, 2.6, 2.61, 2.61, 2.76, 2.77], "Ni": [2.75, 2.78]}, "bader_charge_e": -1.26, "largest_move_of_a_film_atom_Å": 0.15, "it_and_its_neighbours_Å": "Si 0.00 0.00 0.24; Al 1.53 2.08 0.01; Al -1.52 -2.09 0.00; Al -2.52 0.63 -0.02; Al 2.52 -0.65 -0.02; Ni -0.92 2.56 -0.16; Al -0.48 1.31 -2.14; Al 0.47 -1.33 -2.14; Ni 0.92 -2.59 -0.16"}}, {"site_under_the_outermost_atoms_Å": 2.1, "the_guest_lies": "in the site", "formation_energy_eV": {"rev-vdW-DF2": 1.57, "RPBE": 1.55, "BEEF-vdW": 1.61, "r²SCAN+rVV10": 1.63, "range": "0.08 eV, 5% of their mean size", "signs": "agree"}, "energy_over_that_at_4.2_Å_eV": {"rev-vdW-DF2": -0.6, "RPBE": -0.51, "BEEF-vdW": -0.51, "r²SCAN+rVV10": -0.59, "range": "0.09 eV, 16% of their mean size", "signs": "agree"}, "in_rev-vdW-DF2": {"move_off_the_site_Å": 0.39, "height_over_the_clean_face's_outermost_atoms_Å": -1.78, "nearest_neighbours_Å": {"Ni": [2.46, 2.46, 2.65], "Al": [2.55, 2.56, 2.61, 2.62, 2.63, 2.64, 2.72, 2.81]}, "bader_charge_e": -1.15, "largest_move_of_a_film_atom_Å": 0.42, "it_and_its_neighbours_Å": "Si 0.00 0.00 -1.78; Ni -1.83 -0.55 -0.23; Ni 1.77 0.72 -0.23; Al -1.54 -2.00 -2.15; Al 2.47 -0.57 -2.15; Al 1.40 2.17 -2.13; Al 0.49 -1.39 0.38; Al -2.48 0.81 -2.13; Al -0.57 1.59 0.25; Ni 0.89 -2.48 -2.09; Al 0.44 -1.22 -4.16; Al -0.51 1.45 -4.13"}}, {"site_under_the_outermost_atoms_Å": 4.2, "the_guest_lies": "in the site", "formation_energy_eV": {"rev-vdW-DF2": 2.17, "RPBE": 2.06, "BEEF-vdW": 2.12, "r²SCAN+rVV10": 2.22, "range": "0.16 eV, 7% of their mean size", "signs": "agree"}, "in_rev-vdW-DF2": {"move_off_the_site_Å": 0.14, "height_over_the_clean_face's_outermost_atoms_Å": -4.01, "nearest_neighbours_Å": {"Al": [2.57, 2.57, 2.57, 2.57, 2.59, 2.59, 2.64, 2.64], "Ni": [2.66, 2.67, 2.83, 2.84, 3.0, 3.01]}, "bader_charge_e": -1.46, "largest_move_of_a_film_atom_Å": 0.2, "it_and_its_neighbours_Å": "Si 0.00 0.00 -4.01; Al 0.51 -1.44 -1.95; Al -1.46 -2.11 -4.16; Al -0.51 1.45 -1.95; Al 1.46 2.11 -4.16; Al -2.49 0.71 -4.16; Al 2.49 -0.70 -4.16; Al 0.49 -1.37 -6.22; Al -0.49 1.37 -6.22; Ni -1.84 -0.64 -2.20; Ni 1.85 0.65 -2.20; Ni 0.95 -2.66 -4.11; Ni -0.95 2.67 -4.11; Ni -1.93 -0.68 -6.21; Ni 1.94 0.69 -6.21"}}], "run_times": ["rev-vdW-DF2 single points on a crystal at several volumes in VASP, 3 runs (1 to 2 atoms): 356 to 395 s each on 16 vCPUs (AMD EPYC).", "RPBE single points on a crystal at several volumes in VASP, 3 runs (1 to 2 atoms): 23 to 41 s each on 16 vCPUs (AMD EPYC).", "BEEF-vdW single points on a crystal at several volumes in VASP, 3 runs (1 to 2 atoms): 380 to 395 s each on 16 vCPUs (AMD EPYC).", "r²SCAN+rVV10 single points on a crystal at several volumes in VASP, 3 runs (1 to 2 atoms): 86 to 367 s each on 16 vCPUs (AMD EPYC).", "a search with the learned potential PET-MAD, 4 runs (72 atoms): 53 to 67 s each on 16 vCPUs (AMD EPYC).", "rev-vdW-DF2 relaxation of a slab in VASP, with the learned potential PET-MAD choosing the steps, 5 runs (72 atoms): 555 to 1,077 s each on 16 vCPUs (AMD EPYC).", "rev-vdW-DF2 single point on a slab in VASP, with Bader's charges by critic2, 4 runs (72 atoms): 453 to 618 s each on 16 vCPUs (AMD EPYC, Intel Xeon).", "RPBE, BEEF-vdW and r²SCAN+rVV10 single points on a slab in VASP, 3 runs (72 atoms): 2,386 to 3,670 s each on 16 vCPUs (AMD EPYC).", "rev-vdW-DF2 test for spin in VASP, 4 runs (72 atoms): 1,055 to 1,922 s each on 16 vCPUs (AMD EPYC, Intel Xeon).", "RPBE, BEEF-vdW and r²SCAN+rVV10 single points on a slab in VASP (72 atoms): 4,177 s on 32 vCPUs (AMD EPYC)."]}